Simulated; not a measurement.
{"formula": "BiMgGaS4", "space_group": "Imma", "property": "orbital make-up of the electronic states", "method": {"name": "r²SCAN, with Löwdin's projections of the states", "program": "our DFT code", "known_error": "In our tests on 61 crystals, our DFT code and VASP agreed within 0.05 eV on a centre and 1 point on a share nine times in ten, but another choice of orbitals often changes a share by 10 to 60% of itself, and typically moves a centre by 0.1 eV, or by 0.3 for an early metal's d and 0.7 for a metal's p."}, "notes": ["Our DFT code projects the states on free atoms' orbitals, made orthogonal by Löwdin's method, and our own script averages over energy, so counts and shares are approximate.", "A shell's centre is the mean energy of the middle 80% of its filled states, over all its element's atoms, and its marks are the means around their 10% and 90% points. Its count includes its share of the bonds, so a formally empty shell has one too.", "Energies are from the valence-band top, and states are counted down to −17 eV. A shell may have gaps between its marks, so its centre is a mean and needn't be a level. Weight in a distant band can pull a mark far out, and the centre too.", "The shares of the highest filled and the lowest empty state are means over any states that are degenerate with them. Those within 0.3 eV can differ, since a flatter band nearby can outweigh that state.", "The rest of the states lies in shells that aren't named, such as most elements' outer s, or in no orbital, as between the atoms. Most metals' empty p shells aren't projected on, so their neighbours' counts and shares take in part of that weight.", "These states are calculated without spin–orbit coupling, which would split Bi 6p.", "The remaining notes are on the crystal's structure and ground state.", "Without spin–orbit coupling, the gap in r²SCAN of a compound of Pb, Bi or Po can be far wider than the real one, as it is in PbTe and Bi₂Te₃."], "structure": {"cell": {"a": 7.537, "b": 7.679, "c": 10.809}, "sites": [["Bi", "4c", 0.25, 0.25, 0.25], ["Mg", "4a", 0, 0, 0], ["Ga", "4e", 0, 0.25, 0.62], ["S", "8h", 0, 0.0153, 0.7571], ["S", "8i", 0.2393, 0.25, 0.993]], "relaxed_in": "r²SCAN", "starting_structure": "a calculated one from the Alexandria database"}, "values": {"filled_shells": {"Bi 6s": {"electrons_per_atom": 2.0, "centre_eV": -10.04, "lower_mark_eV": -14.0, "upper_mark_eV": -1.9}, "Bi 6p": {"electrons_per_atom": 2.2, "centre_eV": null, "lower_mark_eV": null, "upper_mark_eV": -2.2}, "Ga 4s": {"electrons_per_atom": 1.0, "centre_eV": -8.24, "lower_mark_eV": -13.5, "upper_mark_eV": -5.2}, "Ga 4p": {"electrons_per_atom": 1.6, "centre_eV": null, "lower_mark_eV": null, "upper_mark_eV": -2.5}, "S 3p": {"electrons_per_atom": 4.9, "centre_eV": -2.69, "lower_mark_eV": -5.3, "upper_mark_eV": -1.0}}, "shares_within_0.3_eV_of_the_valence_band_top_percent": {"S 3p": 84, "Bi 6s": 13, "Ga 4p": 1, "the rest": 2}, "shares_within_0.3_eV_of_the_conduction_band_bottom_percent": {"Bi 6p": 27, "Ga 4s": 26, "S 3p": 24, "Ga 4p": 2, "the rest": 21}, "shares_of_the_highest_filled_state_percent": {"S 3p": 87, "Bi 6s": 12, "the rest": 1}, "shares_of_the_lowest_empty_state_percent": {"Ga 4s": 27, "Bi 6p": 26, "S 3p": 24, "Ga 4p": 1, "the rest": 21}}, "ground_state": {"method": "r²SCAN", "program": "our DFT code", "energy_above_hull_meV_per_atom": 87, "magnetic_order": "none"}, "notes_on_the_results": {"notes": ["Part of Bi 6p lies far down, among the s bands, which pull its lower mark down to −12.8 eV, and can pull its centre too, which comes out at −4.92 eV, so neither is given as a value.", "Part of Ga 4p lies far down, among the s bands, which pull its lower mark down to −13.1 eV, and can pull its centre too, which comes out at −6.74 eV, so neither is given as a value."]}, "run_times": {"this_property": ["Our DFT code, r²SCAN single point with density of states (14 atoms, 6×6×6 k-mesh, 11×11×11 k-mesh for the density of states): 33 s on 16 vCPUs (AMD EPYC)."]}}